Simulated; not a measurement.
{"formula": "LaMg2PtSn", "space_group": "I4mm", "property": "plasma frequency and Fermi velocity", "method": {"name": "r²SCAN", "program": "The DFT code and BoltzTraP2 26.3.1", "known_error": "In our tests on 28 metals, its plasma frequencies missed the measured ones by 13% in the median and were mostly too high, most of all in the magnets Fe and FeSn, at 1.7 and 2.6 times the measured."}, "notes": ["BoltzTraP2 interpolated the bands from 161 irreducible k-points. The sums over the Fermi surface are at 300 K, without spin–orbit coupling. The plasma frequency is Drude's, unscreened. All electrons are taken to have one mean free path λ, which isn't calculated. Correlations that make electrons heavier are left out."], "structure": {"cell": {"a": 4.412, "c": 12.284}, "sites": [["La", "2a", 0, 0, 0], ["Mg", "4b", 0, 0.5, 0.2388], ["Pt", "2a", 0, 0, 0.6139], ["Sn", "2a", 0, 0, 0.3955]], "relaxed_in": "r²SCAN", "starting_structure": "a calculated one from the Open Quantum Materials Database"}, "values": {"plasma_frequency_eV": 4.33, "rms_fermi_velocity_1e5_m_per_s": 6.49, "resistivity_times_mean_free_path_1e-16_ohm_m2": 17.9, "lowest_plasma_frequency_eV": 4.04, "highest_plasma_frequency_eV": 4.86, "resistivity_times_mean_free_path_along_best_axis_1e-16_ohm_m2": 16.6, "resistivity_times_mean_free_path_along_worst_axis_1e-16_ohm_m2": 18.6}, "ground_state": {"method": "r²SCAN", "program": "dft", "energy_above_hull_meV_per_atom": 36, "magnetic_order": "none"}, "notes_on_the_results": {"notes": ["The plasma frequency is 4.04 eV in the ab plane and 4.86 along c, with a root mean square of 4.33. On their own k-mesh, these sums have 0.41 states per eV and atom at the Fermi level.", "The resistivity times λ is 18.6 × 10⁻¹⁶ Ω m² in the ab plane and 16.6 along c, with a harmonic mean of 17.9."]}, "run_times": {"this_property": ["r²SCAN single point with band energies, 3 runs (5 atoms, 400 k-points): from 14 s (bands at 87 k-points) to 27 s (bands at 320 k-points) on 4 vCPUs (AMD EPYC), summing to 64 s.", "BoltzTraP2, band interpolation and Boltzmann transport, 2 runs (5 atoms, 5 bands): 5 s (87 irreducible k-points) and 6 s (161 irreducible k-points) on 4 vCPUs (AMD EPYC).", "Together these used 5.0 vCPU-minutes."]}}